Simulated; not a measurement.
{"formula": "Rb3Tl3PuBr8", "space_group": "R-3m", "property": "magnetic ground state among collinear orders", "method": {"name": "r²SCAN+U (U = 1 eV on Pu)", "program": "dft", "known_error": "Our tests don't give its error for the magnetic order of a compound of Np or Pu, and it can choose the wrong order, or give one to a crystal that really has none."}, "notes": ["The moments are spins alone, and a site's is that within a sphere whose radius is about 0.4 of its atom's shortest bond.", "The values with spin–orbit coupling rest on a further run, with no atom moved and the spins started along c. All the others leave it out. A small change in an actinide's spin doesn't show that the coupling matters little.", "The moments on plutonium are the spins alone, without the orbital moment, which opposes the spin and is usually as large or larger. The real moments on plutonium, and their order, may be quite different, or they may vanish. With five 5f electrons plutonium's real moment is about 1 μB at most, and with six it is zero, so a larger spin here doesn't mean a larger real moment.", "With spin–orbit coupling a gap in r²SCAN+U is usually too narrow, so it needn't be nearer the real one than the gap without."], "caution": "Some of these results are doubtful; see the notes after them.", "values": {"magnetic_order": "ferromagnetic", "kind_of_order_is_decided_in_this_method": false, "net_moment_μB_per_formula_unit": 6.0, "magnetisation_T": 0.11, "site_moments_μB": {"Pu": 5.58}, "with_spin_orbit": {"sizes_of_spin_moments_μB": {"Pu": 5.37}, "net_spin_moment_μB_per_formula_unit": 5.79}, "without_it_on_the_same_k_points": {"sizes_of_spin_moments_μB": {"Pu": 5.58}, "net_spin_moment_μB_per_formula_unit": 6.0}, "list_of_orders": [{"order": "spins opposed in all of the Pu–Pu pairs at 9.47 Å and none at 9.67 Å", "energy_meV_per_magnetic_atom": -0.1}, {"order": "spins opposed in half of the Pu–Pu pairs at 9.47 Å and all at 9.67 Å", "energy_meV_per_magnetic_atom": 0.0}, {"order": "spins opposed in all of the Pu–Pu pairs at 9.47 Å and all at 9.67 Å", "energy_meV_per_magnetic_atom": 0.0}, {"order": "parallel spins", "energy_meV_per_magnetic_atom": 0}]}, "structure": {"cell": {"a": 9.487, "c": 24.004}, "sites": [["Rb", "9d", 0.5, 0, 0.5], ["Tl", "9e", 0.5, 0, 0], ["Pu", "3a", 0, 0, 0], ["Br", "6c", 0, 0, 0.2522], ["Br", "18h", 0.1512, 0.8488, 0.0733]], "relaxed_in": "r²SCAN+U (U = 1 eV on Pu)", "starting_structure": "a calculated one from the Alexandria database"}, "ground_state": {"method": "r²SCAN+U", "program": "dft", "energy_above_hull_meV_per_atom": 59}, "notes_on_the_results": {"notes": ["By their coarse meshes of k-points, the list's energies can be several meV off.", "The magnetic order is undecided, since the lowest states are too close to rank with confidence. One of them has opposed spins and no net moment, and the values are for another. The spins lie 9.5 Å or more apart and hardly couple, so they would be paramagnetic at all but the lowest temperatures.", "This is the lowest state found from six collinear starts. The list's distances and energies, per Pu, are from rougher runs with fewer k-points, on the structure relaxed from parallel spins. With the full k-points, and relaxed only where that promised a gain, the best other state lies within 0.1 meV per Pu of it. The list leaves out further states, from 0.0 up.", "An order of the f orbitals strains the crystal by up to 0.4%, which is averaged out in the structure that is given.", "The electrons with a U may settle in several states, and this is the lowest that a search found in this cell. The orbitals with a U have less symmetry than the starting structure, and the atoms were free to follow. A run that starts from free atoms' orbitals, with high parallel spins, ends instead in a metal. That lies 25 meV per atom above the lowest state that a search of the orbitals finds, with both on a starting guess that a learned potential had relaxed and DFT hadn't."]}}